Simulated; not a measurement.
{"formula": "Li3Sb", "space_group": "P6_3/mmc", "property": "effective masses", "method": {"name": "r²SCAN without spin–orbit coupling or phonons, as the bare bands' conductivity masses, averaged over each edge's carriers at 300 K", "program": "The DFT code and BoltzTraP2 26.3.1", "known_error": "In our tests against HSE06 with spin–orbit coupling, r²SCAN's mean masses were 8% off for the electrons of 12 semiconductors and 13% off for the holes of nine, which were mostly too light."}, "notes": ["A carrier's mass is the harmonic mean over directions.", "The distance to the next band is the least at one k-point, among the states within 0.1 eV of the edge.", "Spin–orbit coupling on its heavy atoms can change the masses markedly.", "Spin–orbit coupling splits a degenerate valence top, and can make the holes' density-of-states mass lighter.", "The remaining notes are on the crystal's structure and ground state.", "With spin–orbit coupling a gap in r²SCAN is usually too narrow, so it needn't be nearer the real one than the gap without."], "caution": "The crystal's structure or ground state is in some doubt; see the notes after the results.", "values": {"electron_mass_mₑ": 0.3, "electron_masses_by_direction_mₑ": {"in the ab plane": 0.34, "along c": 0.24}, "electron_density_of_states_mass_mₑ": 0.48, "effective_density_of_conduction_states_at_300_K_per_cm3": 8.3e+18, "conduction_bottom_at": "K", "distance_to_the_next_conduction_band_eV": 3.56, "hole_mass_mₑ": 0.76, "hole_masses_by_direction_mₑ": {"in the ab plane": 0.59, "along c": 1.8}, "hole_density_of_states_mass_mₑ": 1.5, "effective_density_of_valence_states_at_300_K_per_cm3": 4.4e+19, "valence_top_at": "Γ", "distance_to_the_next_valence_band_eV": 0.0}, "structure": {"cell": {"a": 4.679, "c": 8.329}, "sites": [["Li", "2b", 0, 0, 0.25], ["Li", "4f", "1/3", "2/3", 0.5877], ["Sb", "2c", "1/3", "2/3", 0.25]], "relaxed_in": "r²SCAN", "starting_structure": "a measured one from the Crystallography Open Database"}, "ground_state": {"method": "r²SCAN", "program": "dft", "energy_above_hull_meV_per_atom": 0, "magnetic_order": "none"}, "notes_on_the_results": {"notes": ["Two bands meet at the valence top.", "The remaining notes are on the crystal's structure and ground state.", "Without spin–orbit coupling, a narrow gap in r²SCAN of a compound of Sb, Te, Hg or Tl can be too wide as well as too narrow."]}, "run_times": {"this_property": ["r²SCAN single point with band energies, 4 runs (8 atoms, 196 k-points): from 7 s (bands at 36 k-points) to 11 s (bands at 112 k-points) on 4 vCPUs (AMD EPYC), summing to 36 s.", "r²SCAN single point with band energies, 2 runs (8 atoms, 196 k-points, bands at 320 k-points): 6 s each on 16 vCPUs (AMD EPYC).", "BoltzTraP2, band interpolation and Boltzmann transport (8 atoms, 5 bands, 355 irreducible k-points): 18 s on 4 vCPUs (Intel Xeon).", "Together these used 6.8 vCPU-minutes."]}}